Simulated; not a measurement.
{"formula": "Zn2O(SO4)", "space_group": "C2/m", "property": "effective masses", "method": {"name": "r²SCAN without spin–orbit coupling or phonons, as the bare bands' conductivity masses, averaged over each edge's carriers at 300 K", "program": "The DFT code and BoltzTraP2 26.3.1", "known_error": "In our tests against HSE06 with spin–orbit coupling, r²SCAN's mean masses were 8% off for the electrons of 12 semiconductors and 13% off for the holes of nine, which were mostly too light."}, "notes": ["A carrier's mass is the harmonic mean over directions.", "The distance to the next band is the least at one k-point, among the states within 0.1 eV of the edge.", "Coordinates of k are in the reciprocal axes of the conventional cell.", "The remaining notes are on the crystal's structure and ground state.", "The gap in r²SCAN is typically 20 to 30% too narrow, by our tests."], "structure": {"cell": {"a": 9.685, "b": 6.172, "c": 7.626, "beta": 119.27}, "sites": [["Zn", "4e", 0.25, 0.25, 0], ["Zn", "4i", 0.0718, 0, 0.2184], ["S", "4i", 0.3886, 0, 0.6877], ["O", "4i", 0.1539, 0, 0.0294], ["O", "4i", 0.2811, 0, 0.4711], ["O", "4i", 0.3023, 0, 0.8028], ["O", "8j", -0.006, 0.3058, 0.7433]], "relaxed_in": "r²SCAN", "starting_structure": "a calculated one from the Open Quantum Materials Database"}, "values": {"electron_mass_mₑ": 0.44, "electron_masses_by_direction_mₑ": {"along b": 0.39, "at 10° from the normal to the bc plane": 0.43, "at 10° from c": 0.51}, "electron_density_of_states_mass_mₑ": 0.44, "effective_density_of_conduction_states_at_300_K_per_cm3": 7.2e+18, "conduction_bottom_at": "Γ", "distance_to_the_next_conduction_band_eV": 2.63, "hole_mass_mₑ": 2.3, "hole_masses_by_direction_mₑ": {"at 12° from a": 1.0, "at 12° from the normal to the ab plane": 5.7, "along b": 7.3}, "hole_density_of_states_mass_mₑ": 3.5, "effective_density_of_valence_states_at_300_K_per_cm3": 1.7e+20, "valence_top_at": "zone-boundary point k = (1, 0, −0.5)", "distance_to_the_next_valence_band_eV": 0.11}, "ground_state": {"method": "r²SCAN", "program": "dft", "energy_above_hull_meV_per_atom": 14, "magnetic_order": "none"}, "run_times": {"this_property": ["r²SCAN single point with band energies, 5 runs (16 atoms, 48 k-points): from 8 s (bands at 72 k-points) to 19 s (bands at 258 k-points) on 16 vCPUs, summing to 60 s.", "r²SCAN single point with band energies (16 atoms, 48 k-points, bands at 33 k-points): 23 s on 4 vCPUs (Intel Xeon).", "BoltzTraP2, band interpolation and Boltzmann transport (16 atoms, 4 bands, 615 irreducible k-points): 23 s on 4 vCPUs (Intel Xeon).", "Together these used 19 vCPU-minutes."]}}